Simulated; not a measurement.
{"formula": "CaSi(BO3)2", "space_group": "R-3", "property": "refractive index and optical absorption", "method": {"name": "r²SCAN by independent particles, moved to HSE06's gap, without excitons, local fields, phonons or spin–orbit coupling", "program": "dft", "known_error": "In our tests on 54 crystals with direct gaps over 1.2 eV, it missed the refractive index measured below the gap by 3% on average, while Abbe numbers were about a quarter too high, and absorption near the edge was often only half the measured."}, "notes": ["The onsets share the error of HSE06's gap. In our tests on 19 crystals other than halides to which it gave over 6 eV, HSE06 missed the measured gap, mostly an edge of absorption, by 0.65 eV on average, and was usually too narrow.", "Coordinates of k are in the reciprocal axes of the conventional cell.", "The remaining notes are on the crystal's structure and ground state.", "The gap in r²SCAN is typically 20 to 30% too narrow, by our tests."], "structure": {"cell": {"a": 4.616, "c": 15.314}, "sites": [["Ca", "3a", 0, 0, 0], ["Si", "3b", 0, 0, 0.5], ["B", "6c", 0, 0, 0.2307], ["O", "18f", 0.0102, 0.4048, 0.9016]], "relaxed_in": "r²SCAN", "starting_structure": "a calculated one from the Open Quantum Materials Database"}, "values": {"refractive_index_at_long_wavelengths": 1.7, "electronic_permittivity": 2.88, "refractive_index_at_589_nm": 1.71, "refractive_index_at_589_nm_by_polarisation": {"across c": 1.73, "along c": 1.67}, "birefringence_at_long_wavelengths": 0.06, "birefringence_at_589_nm": 0.062, "abbe_number": 79, "onset_of_direct_absorption_at_1_per_μm_eV": 8.15, "onset_above_band_gap_eV": 0.29, "onset_of_direct_absorption_at_10_per_μm_eV": 8.39, "direct_absorption_at_589_nm_per_μm": 0, "efficiency_of_an_ideal_solar_cell_0.5_μm_thick_by_direct_absorption_percent": 0.0}, "ground_state": {"method": "r²SCAN", "program": "dft", "energy_above_hull_meV_per_atom": 68, "magnetic_order": "none"}, "notes_on_the_results": {"notes": ["Every transition is moved up by 1.11 eV, which makes the least direct gap 7.96 eV, as in HSE06. The band gap in HSE06 is 7.86 eV, and without phonons nothing is absorbed between the two.", "The transition across r²SCAN's least direct gap, at the zone-boundary point k = (0, 0, 1.5), is forbidden or nearly so: its Kane energy 2|p|²/m is under 0.01 eV. The first transition at that point whose mean Kane energy is 1 eV or more lies 1.57 eV higher.", "Some polarisation reaches 1 per μm at 8.13 eV, and at 8.26 eV all of them do, a spread of 0.13 eV. By axis, it is first reached at 8.13 eV across c and 8.26 eV along c.", "Up to 15 eV, the mean ε₂, smoothed by 0.1 eV, has peaks of 3.5 at 11.1 eV and 2.5 at 12.9 eV."]}, "run_times": {"this_property": ["HSE06 single point with band energies (10 atoms, 4×4×4 k-mesh, bands at 2 k-points): 11 s on 16 vCPUs (AMD EPYC).", "r²SCAN single point with independent-particle optics (10 atoms, 196 k-points, 60 bands, k·p interpolation between the k-points): 39 s on 4 vCPUs (AMD EPYC).", "r²SCAN single point with independent-particle optics (10 atoms, 196 k-points, 1 k-point for the optics, 25 empty bands): 9 s on 4 vCPUs (AMD EPYC).", "Together these used 6.1 vCPU-minutes."]}}